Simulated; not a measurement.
{"formula": "Rb3KAu2Bi2", "space_group": "Pm", "property": "spin–orbit splittings at the band edges", "method": {"name": "r²SCAN with spin–orbit coupling", "program": "dft", "known_error": "In our tests on 11 semiconductors with no atom heavier than tellurium, r²SCAN's split-off energies were typically 5% under the measured ones (in Carrier and Wei, arXiv:cond-mat/0403409), while its gaps are usually too narrow, and its spin splittings have had only one test against measurement (Sakano et al., arXiv:1205.3005)."}, "notes": ["The bands, and so the gap, were made self-consistent with spin–orbit coupling, with no atom moved.", "The ground state's gap with the coupling is from another run, whose band edges were sought in another way.", "Coordinates of k are in the reciprocal axes of the conventional cell."], "caution": "The crystal's structure or ground state is in some doubt; see the notes after the results.", "structure": {"cell": {"a": 6.551, "b": 6.85, "c": 6.991, "beta": 108.44}, "sites": [["Rb", "1a", 0, 0, 0], ["Rb", "1a", 0.35, 0, 0.677], ["Rb", "1b", 0.3386, 0.5, 0.3894], ["K", "1b", 0.6854, 0.5, 0.0649], ["Au", "2c", 0.8477, 0.2532, 0.5257], ["Bi", "1a", 0.5857, 0, 0.2544], ["Bi", "1b", 0.1013, 0.5, 0.8122]], "relaxed_in": "r²SCAN+rVV10", "starting_structure": "a calculated one from the Open Quantum Materials Database"}, "values": {"r²SCAN_gap_without_the_coupling_eV": 1.27, "r²SCAN_gap_with_the_coupling_eV": 1.12, "valence_top_at": "near k = (0.12, 0.41, 0.29)", "conduction_bottom_at": "near k = (0, 0.02, 0)", "valence_spin_splitting_meV": 44, "conduction_spin_splitting_meV": 31, "conduction_spin_splitting_coefficient_α_eV_Å": 0.82}, "ground_state": {"method": "r²SCAN+rVV10", "program": "dft", "energy_above_hull_meV_per_atom": 2, "magnetic_order": "none"}, "notes_on_the_results": {"notes": ["Without the coupling, neither edge is a threefold level that lies clear of the other bands, so no split-off energy is given.", "Spins at the valence edge: the band's two branches lie 44 meV apart. The edge is a valley away from the k-points at which time reversal makes them meet, so it has no linear coefficient. Of such points the band comes nearest to the edge at the zone-boundary point k = (0, 0.5, 0.5), 61 meV lower, near which its branches part by 2αk, with α of 0.94 eV Å along [0 1 0], 0.73 roughly along [2 0 3], and next to nothing at right angles to both.", "Spins at the conduction edge: the band's two branches lie 31 meV apart. The edge lies 0.019 Å⁻¹ from Γ, where time reversal makes them meet, and 9.8 meV lower than the band there. Near Γ they part by 2αk, with a linear coefficient α of 0.82 eV Å along [0 1 0], 0.39 roughly along [1 0 0], and next to nothing at right angles to both. The spins circle round the point at right angles to k, in Rashba's pattern. Their component along any one axis makes up at most 82% of their squared length, with each direction of k weighted by its splitting squared. Rashba's pattern makes up 87% of the spins' squared length, with the same weights.", "The remaining notes are on the crystal's structure and ground state.", "Spin–orbit coupling narrows the gap in r²SCAN+rVV10 little, if at all. In our tests on such compounds of Pb, Bi or Po, that gap was typically 20 to 30% narrower than HSE06's, which may itself be too wide."]}, "run_times": {"this_property": ["r²SCAN single point, 2 runs (8 atoms): 11 s (36 k-points) and 41 s (150 k-points) on 4 vCPUs.", "r²SCAN single point with band energies (8 atoms, 36 k-points, bands at 98 k-points): 8 s on 16 vCPUs (AMD EPYC).", "r²SCAN single point with band energies (8 atoms, 36 k-points, bands at 22 k-points): 12 s on 4 vCPUs (AMD EPYC).", "r²SCAN+SOC single point with band energies (8 atoms, 36 k-points, with a search for the band edges over many further k-points): 43 s on 16 vCPUs (AMD EPYC).", "Together these used 18 vCPU-minutes."]}}